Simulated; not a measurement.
{"material": "amorphous Si₀.₇B₀.₃O₁.₈₅ on monolayer WSe₂", "family": "amorphous insulators on monolayer channels", "design": {"channel": "WSe2", "host": "Si", "guest": "B", "share": 0.3, "nitrogen": 0}, "what": "one periodic stack of amorphous Si₀.₇B₀.₃O₁.₈₅ and monolayer WSe₂, with two interfaces", "formula": "W12B14H8O91Se24Si33", "method": "A stack is periodic, with one perfect trigonal prismatic sheet of 12 formula units between the two faces of a film of the insulator. The film was melted and quenched alone by the learned potential PET-MAD, with every mass set to 25 u, and four hydrogens on each face, which extra anions balance (two H₂O in an oxide). Restraints kept it within 21 Å, the anions apart, and each hydrogen on an anion near its face. That potential, with D3's dispersion, laid the sheet on the film and set the stack's height. Then r²SCAN+rVV10 relaxed its atoms for up to about eight steps at Γ, and r²SCAN at one other k-point lined up the sheet and the film's middle by the potentials at their atoms. The insulator's edges are medians over 6 cells of the glass alone, which PET-MAD quenched and r²SCAN relaxed. They are from PBE0 with 1/ε∞ of exact exchange, in one snapshot of PET-MAD's zero-point and 300 K vibrations. The sheet is cut from the 2H crystal, as r²SCAN+rVV10 relaxes that. Its edges are the free sheet's in HSE06, each moved as spin–orbit coupling moves r²SCAN's. The code is our DFT code, but for the crystal, the spin–orbit shifts and the glass's ε∞, which are VASP's. VASP is version 6.6.1, in our patched build r9 for the channel, and its unpatched build for the permittivity. Stacks and cells of the glass are tested by their structures, with limits of our own, and those that fail are left out of the means. A stack fails if its film flew apart in the melt, if its film is polarised, if it holds a molecule of N₂, or if it partly crystallised. A cell of the glass fails for either of the last two reasons, and also counts as partly crystallised if neighbouring cations' bond-order vectors q₆ overlap by over 0.5 on average. One with a bond between two anions is also run in r²SCAN on 2×2×2 k-points, and fails unless it has a gap of at least 0.5 eV there. Any that fail several tests are counted under only one. The method's own check against measurements was made without these tests. A film counts as polarised if its ions' formal charges, such as −2 for O, add up to a dipole of over 15 e Å, or if its potential varies by over 1 eV with depth. That potential is r²SCAN's at the atoms, less the bulk glass's, averaged over each of six layers 3 Å deep, and without the part that the two surfaces share in the median of this design's films.", "check_against_measurements": {"summary": "This method failed its check, against 20 barriers for holes by photoemission on MoS₂ and WS₂ of one or more layers. A change of insulator was 1.31 eV off (root mean square), where 0.5 was allowed and predicting no change gives 1.28. The values were 1.0 eV off, and the worst, one each of TiO₂ and ZnO, 2.5 eV. Three changes of channel on silica were 0.95 eV off, against 0.57. Six conduction edges by internal photoemission were from 0.4 eV too low to 1.4 eV too high. These figures are from before hydrogen was tethered to the anions in the melt. The channel's gap, which the barrier for electrons subtracts, is unchecked, as are the density, the permittivity and the bonds.", "properties": {}}, "caveats": ["A stack has a gap if r²SCAN gives it over 0.3 eV at its one k-point. The others are averaged in, and the mean is unsound if they are the majority.", "By our own rule, a cell is partly crystallised if its cations' strongest Bragg peak is over half a perfect crystal's. Glassy ones have 0.15 to 0.4 of it, and some lie between.", "The hybrid's gaps of these glasses can miss those of real films by about 2 eV either way. Silica's is 9.9 eV against a measured 8.9 (Afanas'ev and Stesmans, 2000).", "The quick quench leaves defects in some films, such as molecules of water, or silicon with under four anions."], "caution": "Some of these results are doubtful; see the notes after them.", "against_photoemission": "This very pair wasn't compared. In the check's SiO₂ on multilayer WSe₂, the insulator's conduction edge over the channel's valence edge is 0.41 eV below one group's measured value. This design may miss by another amount.", "this_stack": {"electron_barrier_ev": 2.888, "hole_barrier_ev": 5.625, "r2scan_gap_at_one_k_point_ev": 2.304}, "mean_of_all_stacks": {"electron_barrier_ev": 2.665, "hole_barrier_ev": 5.848, "percent_with_a_gap": 100.0}, "stacks_in_the_mean": "4 of 16", "partly_crystallised": false, "strongest_bragg_peak_of_the_cations": 0.206, "closest_pair_across_without_hydrogen": {"atoms": "Se–O", "angstrom": 3.25}, "hydrogens_on_no_anion": 0, "oxygens_with_two_or_more_hydrogens": 1, "silicons_with_under_four_anions": 0, "quench_ps": 13.8, "structure_from_learned_potential": {"lattice_angstrom": [[11.424, 0.0, 0.0], [-5.712, 9.894, 0.0], [0.0, 0.0, 26.999]], "sites_fractional": [["W", 0.1654, 0.6624, 0.0646], ["Se", 0.833, 0.3298, 0.0027], ["Se", 0.8327, 0.3301, 0.126], ["W", 0.3338, 0.9957, 0.0636], ["Se", 0.9992, 0.6622, 0.0025], ["Se", 0.9985, 0.6631, 0.126], ["W", 0.1655, 0.1637, 0.064], ["Se", 0.8317, 0.8299, 0.0028], ["Se", 0.8335, 0.8298, 0.1262], ["W", 0.3331, 0.4962, 0.0647], ["Se", 0.9987, 0.163, 0.0027], ["Se", 0.9996, 0.1631, 0.1261], ["W", 0.4994, 0.8295, 0.0649], ["Se", 0.1669, 0.4961, 0.0033], ["Se", 0.1659, 0.4962, 0.1261], ["W", 0.4995, 0.3304, 0.0642], ["Se", 0.166, 0.9962, 0.0023], ["Se", 0.1666, 0.996, 0.1238], ["W", 0.6664, 0.6632, 0.0647], ["Se", 0.3322, 0.3296, 0.003], ["Se", 0.3322, 0.3291, 0.126], ["W", 0.8327, 0.9964, 0.0646], ["Se", 0.4996, 0.6631, 0.0033], ["Se", 0.4997, 0.6628, 0.1265], ["W", 0.6665, 0.1632, 0.0644], ["Se", 0.3324, 0.8274, 0.0032], ["Se", 0.3319, 0.8299, 0.1259], ["W", 0.8323, 0.4964, 0.0643], ["Se", 0.5003, 0.164, 0.0026], ["Se", 0.4987, 0.1627, 0.1255], ["W", 0.9978, 0.8284, 0.0639], ["Se", 0.6661, 0.4971, 0.0026], ["Se", 0.6659, 0.4963, 0.1261], ["W", 0.9992, 0.3296, 0.0645], ["Se", 0.6656, 0.9958, 0.003], ["Se", 0.6663, 0.9968, 0.1263], ["Si", 0.5287, 0.2609, 0.7977], ["B", 0.1239, 0.6841, 0.3032], ["O", 0.3568, 0.7534, 0.4191], ["O", 0.1814, 0.1036, 0.4331], ["O", 0.044, 0.9227, 0.3277], ["O", 0.5818, 0.5635, 0.6443], ["O", 0.5483, 0.1518, 0.6094], ["B", 0.0092, 0.7484, 0.4329], ["O", 0.8672, 0.5926, 0.7849], ["O", 0.7678, 0.7767, 0.6546], ["O", 0.272, 0.366, 0.6336], ["O", 0.7732, 0.3451, 0.3471], ["O", 0.8868, 0.7597, 0.8898], ["O", 0.2962, 0.6006, 0.6281], ["O", 0.7971, 0.7412, 0.3591], ["O", 0.1131, 0.7765, 0.2736], ["O", 0.4807, 0.1123, 0.8208], ["Si", 0.1264, 0.8701, 0.7002], ["Si", 0.9293, 0.6113, 0.5855], ["O", 0.5515, 0.2607, 0.3121], ["O", 0.4161, 0.9638, 0.9009], ["Si", 0.0234, 0.0015, 0.4443], ["Si", 0.4888, 0.5071, 0.4346], ["Si", 0.9059, 0.8466, 0.8398], ["O", 0.1447, 0.4452, 0.2471], ["O", 0.1369, 0.7681, 0.4331], ["O", 0.2198, 0.7268, 0.5688], ["O", 0.4002, 0.3468, 0.429], ["O", 0.1796, 0.4833, 0.5425], ["O", 0.6824, 0.4847, 0.3466], ["O", 0.108, 0.532, 0.4104], ["O", 0.5258, 0.7192, 0.7707], ["O", 0.8953, 0.4305, 0.7225], ["Si", 0.8443, 0.4419, 0.7764], ["O", 0.7615, 0.254, 0.5469], ["B", 0.0465, 0.4375, 0.277], ["O", 0.4411, 0.2413, 0.7482], ["O", 0.994, 0.8278, 0.7964], ["Si", 0.4971, 0.7525, 0.4129], ["O", 0.8706, 0.3738, 0.4604], ["O", 0.7809, 0.5875, 0.5929], ["Si", 0.1486, 0.9316, 0.2851], ["Si", 0.684, 0.7621, 0.7642], ["O", 0.3643, 0.4683, 0.8052], ["Si", 0.3729, 0.5866, 0.7694], ["O", 0.1114, 0.6404, 0.8424], ["O", 0.6713, 0.3955, 0.5026], ["Si", 0.8718, 0.9135, 0.6846], ["O", 0.4611, 0.213, 0.5307], ["O", 0.3102, 0.0231, 0.2987], ["O", 0.6695, 0.6411, 0.7267], ["Si", 0.9002, 0.8991, 0.3479], ["Si", 0.2367, 0.4692, 0.6633], ["Si", 0.163, 0.1029, 0.8415], ["O", 0.5784, 0.7879, 0.4659], ["Si", 0.7053, 0.1909, 0.6018], ["O", 0.6503, 0.5647, 0.4312], ["O", 0.988, 0.8462, 0.4529], ["O", 0.9242, 0.5219, 0.538], ["B", 0.6718, 0.6584, 0.6761], ["B", 0.1096, 0.3591, 0.5208], ["O", 0.2943, 0.9845, 0.5721], ["Si", 0.2014, 0.6921, 0.4021], ["O", 0.0686, 0.439, 0.8849], ["O", 0.2384, 0.2518, 0.868], ["O", 0.878, 0.025, 0.5663], ["Si", 0.761, 0.6038, 0.388], ["B", 0.9744, 0.1111, 0.5347], ["B", 0.9724, 0.7145, 0.7718], ["O", 0.2369, 0.2064, 0.6931], ["O", 0.347, 0.2057, 0.6193], ["Si", 0.3159, 0.2014, 0.4035], ["B", 0.464, 0.7996, 0.261], ["B", 0.2875, 0.2602, 0.6476], ["O", 0.8078, 0.2992, 0.6416], ["O", 0.0292, 0.7729, 0.5772], ["O", 0.0841, 0.3452, 0.4708], ["O", 0.3037, 0.8472, 0.8181], ["Si", 0.8064, 0.3856, 0.5118], ["Si", 0.849, 0.2599, 0.3387], ["O", 0.8119, 0.9367, 0.3109], ["O", 0.6867, 0.3343, 0.785], ["O", 0.984, 0.0596, 0.4908], ["Si", 0.0016, 0.3852, 0.4324], ["O", 0.5791, 0.8957, 0.2767], ["O", 0.0434, 0.5502, 0.2935], ["Si", 0.3993, 0.1581, 0.3317], ["O", 0.9426, 0.3113, 0.2897], ["O", 0.0568, 0.2442, 0.549], ["B", 0.8285, 0.0427, 0.6098], ["Si", 0.4111, 0.1378, 0.5841], ["O", 0.2058, 0.7297, 0.3438], ["O", 0.7297, 0.1052, 0.3325], ["Si", 0.3572, 0.9857, 0.8489], ["Si", 0.1876, 0.8362, 0.5924], ["O", 0.0135, 0.9155, 0.6904], ["O", 0.751, 0.7833, 0.8193], ["Si", 0.2766, 0.6244, 0.5707], ["O", 0.1913, 0.8426, 0.6522], ["O", 0.9736, 0.5587, 0.6344], ["B", 0.0383, 0.4999, 0.8478], ["O", 0.933, 0.9932, 0.3965], ["O", 0.8195, 0.6436, 0.2351], ["Si", 0.9401, 0.4246, 0.6664], ["O", 0.9314, 0.4182, 0.8186], ["O", 0.4074, 0.1287, 0.3914], ["O", 0.2358, 0.0183, 0.8595], ["O", 0.4217, 0.7072, 0.5445], ["Si", 0.6356, 0.5734, 0.587], ["O", 0.3175, 0.5192, 0.7157], ["O", 0.4302, 0.4836, 0.9002], ["O", 0.3026, 0.2251, 0.3435], ["Si", 0.3797, 0.3868, 0.8514], ["O", 0.4585, 0.5994, 0.3962], ["B", 0.2315, 0.7099, 0.817], ["O", 0.2727, 0.6363, 0.7902], ["O", 0.0739, 0.4084, 0.669], ["O", 0.3561, 0.7104, 0.2444], ["B", 0.5563, 0.3473, 0.5307], ["O", 0.1881, 0.139, 0.7836], ["O", 0.4936, 0.3462, 0.8373], ["O", 0.7166, 0.0565, 0.6092], ["O", 0.9427, 0.2801, 0.3865], ["O", 0.4525, 0.5354, 0.4895], ["O", 0.6407, 0.6925, 0.5523], ["O", 0.001, 0.0089, 0.8526], ["O", 0.1119, 0.9936, 0.238], ["O", 0.0551, 0.7307, 0.7326], ["O", 0.594, 0.8599, 0.3716], ["O", 0.9046, 0.6322, 0.4117], ["O", 0.7917, 0.9026, 0.7363], ["O", 0.2523, 0.9934, 0.7284], ["Si", 0.6816, 0.9494, 0.3254], ["O", 0.536, 0.4283, 0.5623], ["O", 0.8887, 0.0404, 0.6535], ["Si", 0.2812, 0.1451, 0.7377], ["B", 0.6672, 0.3608, 0.3353], ["Si", 0.5285, 0.6857, 0.5138], ["H", 0.2188, 0.5371, 0.2426], ["H", 0.1548, 0.9999, 0.2066], ["H", 0.7678, 0.6154, 0.2653], ["H", 0.9114, 0.6743, 0.2453], ["H", 0.1432, 0.5008, 0.9053], ["H", 0.494, 0.0425, 0.9138], ["H", 0.9688, 0.7824, 0.9073], ["H", 0.5186, 0.5623, 0.8975]]}, "structure_after_r2scan": {"lattice_angstrom": [[11.424, 0.0, 0.0], [-5.712, 9.894, 0.0], [0.0, 0.0, 26.999]], "sites_fractional": [["W", 0.2256, 0.6623, 0.0703], ["Se", 0.8925, 0.329, 0.0082], ["Se", 0.8924, 0.3288, 0.1321], ["W", 0.3934, 0.9952, 0.0695], ["Se", 0.0587, 0.6618, 0.0082], ["Se", 0.0586, 0.6617, 0.1323], ["W", 0.2255, 0.163, 0.0699], ["Se", 0.8924, 0.8291, 0.0089], ["Se", 0.8926, 0.8291, 0.1325], ["W", 0.3924, 0.4954, 0.0701], ["Se", 0.0588, 0.1623, 0.008], ["Se", 0.0592, 0.1629, 0.1322], ["W", 0.5592, 0.8286, 0.0704], ["Se", 0.2256, 0.4956, 0.0083], ["Se", 0.2259, 0.4957, 0.1319], ["W", 0.5585, 0.3288, 0.07], ["Se", 0.2249, 0.9953, 0.0083], ["Se", 0.2272, 0.9955, 0.1307], ["W", 0.7259, 0.6622, 0.0705], ["Se", 0.392, 0.3287, 0.008], ["Se", 0.3921, 0.3288, 0.1321], ["W", 0.893, 0.996, 0.0704], ["Se", 0.5596, 0.6623, 0.0085], ["Se", 0.5589, 0.6618, 0.1323], ["W", 0.7261, 0.1623, 0.0701], ["Se", 0.3928, 0.8275, 0.0082], ["Se", 0.3926, 0.8294, 0.1319], ["W", 0.8921, 0.4952, 0.0702], ["Se", 0.5598, 0.1628, 0.008], ["Se", 0.559, 0.162, 0.1317], ["W", 0.0583, 0.8279, 0.0703], ["Se", 0.7257, 0.4959, 0.0084], ["Se", 0.7252, 0.4949, 0.1322], ["W", 0.0589, 0.3288, 0.0701], ["Se", 0.726, 0.9953, 0.0084], ["Se", 0.726, 0.9959, 0.1322], ["Si", 0.5043, 0.2589, 0.7991], ["B", 0.1171, 0.6873, 0.2945], ["O", 0.3469, 0.7493, 0.4118], ["O", 0.1834, 0.1091, 0.436], ["O", 0.0402, 0.92, 0.3273], ["O", 0.561, 0.561, 0.6391], ["O", 0.5302, 0.1508, 0.6067], ["B", 0.0068, 0.7523, 0.4312], ["O", 0.8453, 0.5893, 0.782], ["O", 0.7486, 0.773, 0.6506], ["O", 0.2512, 0.3641, 0.6321], ["O", 0.7632, 0.3479, 0.3467], ["O", 0.858, 0.7525, 0.8872], ["O", 0.277, 0.5987, 0.6259], ["O", 0.7917, 0.7506, 0.3627], ["O", 0.1164, 0.7886, 0.2676], ["O", 0.4572, 0.1107, 0.822], ["Si", 0.108, 0.866, 0.6992], ["Si", 0.911, 0.6077, 0.5847], ["O", 0.5435, 0.2714, 0.3116], ["O", 0.3779, 0.9565, 0.9028], ["Si", 0.0241, 0.0055, 0.4446], ["Si", 0.4837, 0.5122, 0.4332], ["Si", 0.8821, 0.8408, 0.8376], ["O", 0.1535, 0.4384, 0.2579], ["O", 0.1341, 0.772, 0.4276], ["O", 0.205, 0.7281, 0.5669], ["O", 0.4015, 0.3513, 0.4289], ["O", 0.1682, 0.4876, 0.5385], ["O", 0.6771, 0.4922, 0.3481], ["O", 0.0956, 0.5312, 0.4075], ["O", 0.5046, 0.7155, 0.767], ["O", 0.8704, 0.4218, 0.722], ["Si", 0.8205, 0.4373, 0.7761], ["O", 0.745, 0.2473, 0.5449], ["B", 0.0445, 0.4403, 0.2756], ["O", 0.4167, 0.2395, 0.7493], ["O", 0.974, 0.8234, 0.7952], ["Si", 0.4904, 0.7545, 0.4085], ["O", 0.8621, 0.3737, 0.4597], ["O", 0.7621, 0.5838, 0.5898], ["Si", 0.144, 0.9383, 0.2826], ["Si", 0.6617, 0.7566, 0.7603], ["O", 0.343, 0.4661, 0.803], ["Si", 0.3511, 0.5843, 0.7676], ["O", 0.0892, 0.6388, 0.839], ["O", 0.658, 0.3894, 0.5001], ["Si", 0.8525, 0.908, 0.6815], ["O", 0.4439, 0.2102, 0.5276], ["O", 0.3058, 0.0313, 0.297], ["O", 0.6462, 0.6363, 0.7221], ["Si", 0.9002, 0.9047, 0.3478], ["Si", 0.2158, 0.4676, 0.6614], ["Si", 0.1347, 0.0995, 0.8383], ["O", 0.5648, 0.7923, 0.463], ["Si", 0.687, 0.1882, 0.6], ["O", 0.6461, 0.5719, 0.4336], ["O", 0.989, 0.8504, 0.4529], ["O", 0.9082, 0.5149, 0.5388], ["B", 0.6505, 0.6549, 0.6716], ["B", 0.1004, 0.362, 0.5177], ["O", 0.2736, 0.9845, 0.5708], ["Si", 0.1909, 0.6897, 0.396], ["O", 0.0602, 0.4396, 0.8802], ["O", 0.209, 0.2485, 0.8641], ["O", 0.8604, 0.0338, 0.563], ["Si", 0.7556, 0.6111, 0.3896], ["B", 0.9644, 0.1147, 0.533], ["B", 0.9538, 0.7108, 0.7706], ["O", 0.2191, 0.2012, 0.6898], ["O", 0.3328, 0.2108, 0.6155], ["Si", 0.314, 0.2049, 0.4041], ["B", 0.4644, 0.7951, 0.2609], ["B", 0.2699, 0.2595, 0.6451], ["O", 0.7884, 0.3001, 0.639], ["O", 0.011, 0.7688, 0.5755], ["O", 0.0756, 0.3454, 0.4677], ["O", 0.2847, 0.847, 0.818], ["Si", 0.793, 0.3807, 0.5105], ["Si", 0.8383, 0.2625, 0.3364], ["O", 0.8149, 0.9465, 0.3111], ["O", 0.6623, 0.3332, 0.7854], ["O", 0.9802, 0.0583, 0.4915], ["Si", 0.9909, 0.3847, 0.43], ["O", 0.5823, 0.8943, 0.2728], ["O", 0.0371, 0.5574, 0.2792], ["Si", 0.3924, 0.1637, 0.3308], ["O", 0.9326, 0.319, 0.2882], ["O", 0.0474, 0.2484, 0.5467], ["B", 0.8116, 0.0432, 0.6078], ["Si", 0.3932, 0.1377, 0.5815], ["O", 0.1894, 0.7194, 0.3378], ["O", 0.7201, 0.1078, 0.3284], ["Si", 0.3312, 0.9836, 0.8495], ["Si", 0.1695, 0.8348, 0.5909], ["O", 0.9927, 0.9074, 0.6884], ["O", 0.7293, 0.7759, 0.8148], ["Si", 0.2626, 0.6261, 0.5684], ["O", 0.173, 0.8398, 0.6507], ["O", 0.9526, 0.5592, 0.6352], ["B", 0.0204, 0.4986, 0.8455], ["O", 0.9392, 0.0022, 0.3961], ["O", 0.8069, 0.6824, 0.2502], ["Si", 0.9186, 0.4226, 0.6659], ["O", 0.9084, 0.4156, 0.8184], ["O", 0.405, 0.1332, 0.3902], ["O", 0.2094, 0.0171, 0.856], ["O", 0.409, 0.7106, 0.5431], ["Si", 0.6185, 0.5725, 0.5824], ["O", 0.2946, 0.5169, 0.7138], ["O", 0.3917, 0.478, 0.8998], ["O", 0.2943, 0.2277, 0.3448], ["Si", 0.3523, 0.3841, 0.8506], ["O", 0.4587, 0.6029, 0.3924], ["B", 0.2119, 0.7101, 0.8156], ["O", 0.2545, 0.6373, 0.7888], ["O", 0.0528, 0.4071, 0.6668], ["O", 0.3528, 0.7031, 0.2487], ["B", 0.5412, 0.3441, 0.5269], ["O", 0.158, 0.1329, 0.7798], ["O", 0.4682, 0.3443, 0.8384], ["O", 0.6982, 0.0547, 0.6099], ["O", 0.9296, 0.2785, 0.3846], ["O", 0.4355, 0.5405, 0.4859], ["O", 0.6269, 0.6938, 0.5482], ["O", 0.9732, 0.0036, 0.8496], ["O", 0.1061, 0.0082, 0.2386], ["O", 0.0397, 0.7279, 0.7321], ["O", 0.5903, 0.8643, 0.3685], ["O", 0.8983, 0.635, 0.4124], ["O", 0.7695, 0.897, 0.7322], ["O", 0.2329, 0.9909, 0.7271], ["Si", 0.6802, 0.9534, 0.3224], ["O", 0.5205, 0.429, 0.5562], ["O", 0.8744, 0.0365, 0.6501], ["Si", 0.2586, 0.1417, 0.7364], ["B", 0.6593, 0.3677, 0.3356], ["Si", 0.514, 0.6899, 0.5107], ["H", 0.2296, 0.5284, 0.2515], ["H", 0.1599, 0.0339, 0.2088], ["H", 0.7465, 0.6138, 0.273], ["H", 0.8774, 0.6609, 0.2442], ["H", 0.139, 0.5016, 0.8987], ["H", 0.4304, 0.0328, 0.9241], ["H", 0.9268, 0.7881, 0.9124], ["H", 0.4814, 0.5548, 0.9019]]}, "definitions": "The barrier for holes is the channel's valence edge less the insulator's, and that for electrons is the insulator's conduction edge less the channel's. By our own rule, the glass's valence edge passes over one filled level for every 20 anions, which in oxides usually puts it 0.2 to 0.7 eV under the highest, and with nitrogen can put it further. Its conduction edge passes over up to as many empty levels that are spread over fewer than ten atoms.", "notes_on_the_results": {"caveats": ["The barriers rest on the dipoles of the film's faces, which the potential and the assumed amount of hydrogen set, and the standard errors leave that out. The potential feels no long-range field, and nothing keeps a film unpolarised. So a stack's barriers are for the film's middle, between faces whose own can differ by up to 1 eV in the stacks that count. An insulator that is grown on a sheet may meet it quite differently, and its screening of the sheet's gap isn't included."]}, "run_times": ["r²SCAN and HSE06 on the channel in our DFT code, 2 runs (3 to 12 atoms): 24 to 45 s each on 16 vCPUs (AMD EPYC, Intel Xeon).", "melt, quench and vibrations of the glass with PET-MAD, 6 runs (114 atoms): 1,410 to 1,624 s each on 4 vCPUs (Intel Xeon).", "r²SCAN relaxation of the glass in our DFT code, 6 runs (114 atoms): 111 to 487 s each on 16 vCPUs (AMD EPYC, Intel Xeon).", "levels of the glass in our DFT code, once with HSE06 and twice with dielectric-dependent PBE0, 6 runs (114 atoms): 190 to 343 s each on 16 vCPUs (AMD EPYC).", "melt and quench of the film with PET-MAD, 16 runs (146 atoms): 2,029 to 3,299 s each on 4 vCPUs (AMD EPYC).", "relaxation of the sheet on the film with PET-MAD and D3, 16 runs (182 atoms): 322 to 1,166 s each on 4 vCPUs (AMD EPYC, Intel Xeon).", "r²SCAN+rVV10 relaxation of the stack in our DFT code, 16 runs (182 atoms): 78 to 187 s each on 16 vCPUs (AMD EPYC, Intel Xeon)."]}